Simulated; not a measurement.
{"formula": "C12H28BrN", "space_group": "I-4", "property": "spin–orbit splittings at the band edges", "method": {"name": "r²SCAN with spin–orbit coupling", "program": "dft", "known_error": "In our tests on 11 semiconductors with no atom heavier than tellurium, r²SCAN's split-off energies were typically 5% under the measured ones (in Carrier and Wei, arXiv:cond-mat/0403409), while its gaps are usually too narrow, and its spin splittings have had only one test against measurement (Sakano et al., arXiv:1205.3005)."}, "notes": ["The bands, and so the gap, were made self-consistent with spin–orbit coupling, with no atom moved.", "Coordinates of k are in the reciprocal axes of the conventional cell.", "The remaining notes are on the crystal's structure and ground state.", "In a crystal of molecules, the gap in r²SCAN+rVV10 was typically 35 to 45% narrower than by G₀W₀ in our tests."], "values": {"r²SCAN_gap_without_the_coupling_eV": 4.77, "r²SCAN_gap_with_the_coupling_eV": 4.65, "valence_top_at": "near k = (0.29, 0.04, 0)", "conduction_bottom_at": "Γ", "valence_split_off_energy_eV": 0.42, "valence_spin_splitting_meV": 49, "conduction_spin_splitting_meV": 0, "conduction_spin_splitting_coefficient_α_eV_Å": "under 0.05"}, "structure": {"cell": {"a": 8.095, "c": 10.469}, "sites": [["C", "8g", 0.0911, 0.1185, 0.9131], ["C", "8g", 0.1329, 0.7597, 0.621], ["C", "8g", 0.2041, 0.2413, 0.9785], ["H", "8g", -0.0048, 0.1821, 0.8593], ["H", "8g", 0.0448, 0.8475, 0.5806], ["H", "8g", 0.0437, 0.8375, 0.1539], ["H", "8g", 0.0624, 0.6544, 0.6576], ["H", "8g", 0.1427, 0.3048, 0.0578], ["H", "8g", 0.1801, 0.1964, 0.2995], ["H", "8g", 0.1776, 0.6871, 0.9843], ["N", "2a", 0, 0, 0], ["Br", "2c", 0, 0.5, 0.25]], "relaxed_in": "r²SCAN+rVV10", "starting_structure": "a measured one from the Crystallography Open Database"}, "ground_state": {"method": "r²SCAN+rVV10", "program": "dft", "energy_above_hull_meV_per_atom": 76, "magnetic_order": "none"}, "notes_on_the_results": {"notes": ["Without the coupling, the valence edge at Γ has three levels within 139 meV. With it, the second pair of levels there lies 103 meV lower than the first, and the third 489 meV lower. That fits one threefold level which the crystal field has split, with a split-off energy of 425 meV, though the levels' orbitals weren't examined.", "Without the coupling, the conduction edge isn't a threefold level that lies clear of the other bands, so it gets no split-off energy.", "Spins at the valence edge: the band's two branches lie 49 meV apart. The edge is a valley away from the k-points at which time reversal makes them meet, so it has no linear coefficient.", "Spins at the conduction edge: the band's two branches lie within 1 meV of each other. Near Γ they have no splitting that is linear in k, or one with a coefficient under 0.05 eV Å.", "The remaining notes are on the crystal's structure and ground state.", "Its volume ends 5% smaller than in the measured structure from which it began. The calculation leaves out thermal and zero-point expansion."]}, "run_times": {"this_property": ["r²SCAN single point (42 atoms, 3×3×3 k-mesh): 10 s on 4 vCPUs (AMD EPYC).", "r²SCAN single point (42 atoms, 5×5×5 k-mesh): 8 s on 16 vCPUs (AMD EPYC).", "r²SCAN single point with band energies (42 atoms, 3×3×3 k-mesh, bands at 35 k-points): 9 s on 16 vCPUs (AMD EPYC).", "r²SCAN single point with band energies (42 atoms, 3×3×3 k-mesh, bands at 3 k-points): 10 s on 4 vCPUs (AMD EPYC).", "r²SCAN+SOC single point with band energies (42 atoms, 3×3×3 k-mesh, with a search for the band edges over many further k-points): 27 s on 16 vCPUs (AMD EPYC).", "Together these used 13 vCPU-minutes."]}}